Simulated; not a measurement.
{"formula": "CHO", "space_group": "P-1", "property": "Bader charges", "method": {"name": "r²SCAN+rVV10, with Bader's analysis of the density", "program": "our DFT code", "known_error": "In our tests on over 100 crystals, our DFT code's and VASP's mean charges of an element differed by 0.01 e in the median, and by about 0.3 e at most, in perchlorates, where our DFT code's match a calculation with all the electrons."}, "notes": ["Sites are numbered by element in the order of the structure's list, and are given only where an element's atoms differ by 0.05 e or more.", "A Bader charge is not an oxidation state: in a salt it's usually smaller, and in an alloy it also counts how the atoms share the space.", "Our own script averages the atoms' charges, and gives any maximum of the density on a bond between two like atoms of a non-metal or metalloid to those atoms.", "The remaining notes are on the crystal's structure and ground state.", "In a crystal of molecules, the gap in r²SCAN+rVV10 was typically 35 to 45% narrower than by G₀W₀ in our tests."], "values": {"mean_charges_e": {"C": 0.68, "H": 0.55, "O": -1.24}, "charges_of_unlike_sites_e": {"C1": -0.01, "C2": 1.71, "C3": 0.0, "C4": 0.0, "C5": 1.71, "H1": 0.17, "H2": 0.66, "H3": 0.63, "H4": 0.67, "H5": 0.64}, "mean_basin_volumes_Å3": {"C": 8.0, "H": 2.2, "O": 16.6}}, "structure": {"cell": {"a": 5.584, "b": 5.993, "c": 8.981, "alpha": 71.59, "beta": 88.34, "gamma": 70.83}, "sites": [["C", "2i", 0.0213, 0.0621, 0.3378], ["C", "2i", 0.023, 0.1559, 0.1626], ["C", "2i", 0.1149, 0.0959, 0.5888], ["C", "2i", 0.1371, 0.1556, 0.4272], ["C", "2i", 0.2208, 0.2154, 0.6802], ["H", "2i", 0.2417, 0.2791, 0.371], ["H", "2i", 0.2278, 0.1685, -0.0082], ["H", "2i", 0.2937, 0.6143, 0.1407], ["H", "2i", 0.4655, 0.3785, 0.6844], ["H", "2i", 0.4332, 0.58, 0.8332], ["O", "2i", 0.1374, 0.2327, 0.8062], ["O", "2i", 0.1735, 0.7132, 0.9221], ["O", "2i", 0.2489, 0.0999, 0.1094], ["O", "2i", 0.3946, 0.3037, 0.6132], ["O", "2i", 0.4308, 0.5057, 0.2217]], "relaxed_in": "r²SCAN+rVV10", "starting_structure": "a measured one from the Crystallography Open Database"}, "ground_state": {"method": "r²SCAN+rVV10", "program": "our DFT code", "energy_above_hull_meV_per_atom": 108, "magnetic_order": "none"}, "notes_on_the_results": {"notes": ["The remaining notes are on the crystal's structure and ground state.", "Its volume ends 7% smaller and its cell's b ends 6% shorter than in the measured structure from which it began. The calculation leaves out thermal and zero-point expansion."]}, "run_times": {"this_property": ["Our DFT code, r²SCAN+rVV10 single point with Bader charges (30 atoms, 168 k-points): 26 s on 16 vCPUs (Intel Xeon)."]}}